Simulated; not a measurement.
{"formula": "Na2HoPuTe4", "space_group": "P2/m", "property": "band gap", "method": {"name": "HSE06, without phonons or spin–orbit coupling", "program": "our DFT code", "known_error": "We have no test on such magnets, and in our tests on four magnetic dioxides of actinides HSE06 missed the measured gap by 0.3 eV on average."}, "notes": ["Whether the gap is direct is judged in the zone of the magnetic cell, which is twice as large as the crystal's primitive cell and folds its bands.", "Spin–orbit coupling, which is left out, splits the 5f bands of plutonium, and may change this gap markedly.", "Real 4f levels can lie within the gap, and absorb light below it.", "HSE06 with spin–orbit coupling isn't set up here for magnets.", "The remaining notes are on the crystal's structure and ground state.", "Ho is calculated as trivalent, with its 4f electrons held in the core, so their moment and levels are left out. Its PAW file is pslibrary's, regenerated with an added f projector that was set by agreement with VASP.", "A partly filled 5f shell has several states in r²SCAN, and a calculation can end in one that is up to 0.1 eV per atom above the lowest, with another gap and another ranking of the magnetic orders.", "Spin–orbit coupling, which is left out, splits the 5f bands of plutonium, and may change the band gap markedly.", "r²SCAN+rVV10 can choose the wrong magnetic order, or give one to a crystal that really has none."], "caution": "The crystal's structure or ground state is in some doubt; see the notes after the results.", "values": {"band_gap_eV": 1.76, "gap_type": "direct", "least_direct_gap_eV": 1.76, "band_gap_with_spin_orbit_eV": null}, "structure": {"cell": {"a": 7.725, "b": 4.429, "c": 7.812, "beta": 109.07}, "sites": [["Na", "1a", 0, 0, 0], ["Na", "1e", 0.5, 0.5, 0], ["Ho", "1f", 0, 0.5, 0.5], ["Pu", "1g", 0.5, 0, 0.5], ["Te", "2m", 0.2387, 0, 0.7354], ["Te", "2n", 0.2474, 0.5, 0.262]], "relaxed_in": "r²SCAN+rVV10", "starting_structure": "a calculated one from the Alexandria database"}, "ground_state": {"method": "r²SCAN+rVV10", "program": "our DFT code", "energy_above_hull_meV_per_atom": 1, "band_gap_eV": 0.71, "magnetic_order_without_4f_moments": "antiferromagnetic"}, "notes_on_the_results": {"notes": ["The remaining notes are on the crystal's structure and ground state.", "The ground state's moments on plutonium are the spins alone, without the orbital moments that spin–orbit coupling brings. The real moments on plutonium, and their order, may be quite different, or they may vanish."]}, "run_times": {"this_property": ["Our DFT code, HSE06 single point with band energies (16 atoms, 16 k-points, bands at 5 k-points, spin-polarised): 37 min on 16 vCPUs (Intel Xeon).", "Our DFT code, HSE06 single point with band energies (16 atoms, 16 k-points, bands at 5 k-points, spin-polarised): 6.9 min on 32 vCPUs (Intel Xeon).", "Our DFT code, PBEsol+U single point, 2 runs (16 atoms, 9 k-points, spin-polarised): 25 s to 1.8 min each on 4 vCPUs (Intel Xeon).", "Our DFT code, PBEsol+U search for the lowest filling of the orbitals (16 atoms, 9 k-points, spin-polarised, light settings): 2.5 min on 4 vCPUs (Intel Xeon).", "Together these used 14 vCPU-hours."]}}